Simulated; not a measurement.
{"formula": "SmScO3", "space_group": "Pnma", "property": "the elastic constants, and the bulk, shear and Young's moduli", "method": {"name": "small strains, starting from the crystal as relaxed in revPBE", "program": "our DFT code", "run_in": "revPBE", "as_run": ["Our DFT code strained the relaxed crystal, in revPBE."], "in_general": "The cell is strained slightly along each independent direction, its atoms are relaxed, and the elastic constants are read from the stresses, in the ground state's own method and magnetic order. The moduli are Hill's means for a dense polycrystal at 0 K. They say how a perfect crystal gives at first, and nothing of when it yields or breaks. Our DFT code, VASP or ABINIT gives the forces and stresses, and our own scripts fit the constants to them. Outside our DFT code they also relax the atoms, and they correct VASP's stress for its cutoff.", "caveats": ["Our PAW files hold the 4f electrons of Sm in the core, as those of a trivalent ion, so its 4f moments and levels are left out unless a method treats that shell by name."]}, "notes": ["Our DFT code strained the relaxed crystal, in revPBE."], "structure": {"cell": {"a": 5.833, "b": 8.103, "c": 5.578}, "sites": [["Sm", "4c", 0.0583, 0.25, 0.4817], ["Sc", "4a", 0, 0, 0], ["O", "4c", 0.452, 0.25, 0.6188], ["O", "8d", 0.198, 0.5629, 0.6968]], "relaxed_in": "revPBE", "starting_structure": "a measured one from the Crystallography Open Database"}, "values": {"bulk_modulus_in_GPa": 151, "shear_modulus_in_GPa": 78, "Young's_modulus_in_GPa": 200}, "notes_on_the_results": {"notes": ["Elastic constants in GPa (atoms relaxed under strains of about 1%, x along a and y in the plane of a and b): C₁₁ = 280, C₁₂ = 104, C₁₃ = 109, C₂₂ = 209, C₂₃ = 98.0, C₃₃ = 267, C₄₄ = 78.0, C₅₅ = 73.3, C₆₆ = 95.0.", "A polycrystal, by Hill's mean: bulk modulus 151 GPa, shear modulus 78.1 GPa, Young's modulus 200 GPa, Poisson's ratio 0.28."]}, "run_times": {"this_calculation": ["Our DFT code, revPBE relaxation in a fixed cell for the elastic constants, 6 runs (20 atoms, 72 k-points): from 16 s to 26 s (both of those: 5 steps) on 16 vCPUs, summing to 2.0 min.", "Our DFT code, revPBE relaxation in a fixed cell for the elastic constants (20 atoms, 72 k-points, 1 step): 7 s on 4 vCPUs (AMD EPYC).", "Together these used 32 vCPU-minutes."]}}